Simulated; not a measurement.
{"formula": "Bi2MgTe4", "space_group": "R-3m", "property": "dielectric response", "method": {"name": "r²SCAN perturbation theory for the field, and r²SCAN+rVV10 finite displacements for the vibrations, at 0 K", "program": "dft", "known_error": "In our tests of r²SCAN on salts of Pb or Bi, without spin–orbit coupling, the static permittivity was typically 17% from the measured one and up to 68% (12 crystals), and the electronic permittivity was typically 26% too low where it was over 10 (6 crystals)."}, "notes": ["The indices and the reflectance, at normal incidence, hold well below the gap and above the vibrations, and the polarisability is by Clausius and Mossotti's relation. A single permittivity is a mean over directions, and the single index and the reflectance follow from the mean electronic permittivity. The principal indices are listed lowest first, and the birefringence is their spread.", "Tensors have x along a and y in the plane of a and b, and a Born tensor is that of the atom at its site's listed position, with a row for each direction of the field. An element's sites are numbered in the structure's order.", "The listed frequencies are harmonic, at Γ and transverse, with each degenerate set given once. Stability away from Γ wasn't calculated.", "The remaining notes are on the crystal's structure and ground state.", "The ground state's two gaps alone don't show whether spin–orbit coupling has inverted the bands.", "Without spin–orbit coupling, the gap in r²SCAN+rVV10 of a compound of Pb, Bi or Po can be far wider than the real one, as it is in PbTe and Bi₂Te₃.", "With spin–orbit coupling a gap in r²SCAN+rVV10 is usually too narrow, unless the bands are inverted, so it needn't be nearer the real one than the gap without."], "caution": "Some of these results are doubtful; see the notes after them.", "values": {"static_permittivity": 40.8, "electronic_permittivity": 14.3, "ionic_permittivity": 26.6, "refractive_index": 3.78, "principal_refractive_indices": [3.341, 3.976, 3.976], "birefringence": 0.635, "reflectance_below_the_gap": 0.338, "electronic_polarisability_Å3_per_formula_unit": 44.9, "static_permittivity_tensor": [[53.2, 0, 0], [0, 53.2, 0], [0, 0, 16.1]], "electronic_permittivity_tensor": [[15.8, 0, 0], [0, 15.8, 0], [0, 0, 11.2]], "born_charges_e": [{"site": "Bi", "mean": 4.57, "tensor": [[5.8, 0, 0], [0, 5.8, 0], [0, 0, 2.1]]}, {"site": "Mg", "mean": 3.48, "tensor": [[3.63, 0, 0], [0, 3.63, 0], [0, 0, 3.18]]}, {"site": "Te1", "mean": -2.46, "tensor": [[-3.34, 0, 0], [0, -3.34, 0], [0, 0, -0.7]]}, {"site": "Te2", "mean": -3.85, "tensor": [[-4.28, 0, 0], [0, -4.28, 0], [0, 0, -2.99]]}], "infrared_active_frequencies_cm-1": [57, 89, 100, 145, 172, 219], "permittivity_that_each_adds": [16.2, 0.6, 6.35, 0.42, 2.43, 0.62], "other_optical_frequencies_cm-1": [28, 48, 65, 108, 120, 152], "highest_polar_longitudinal_frequency_cm-1": 238}, "structure": {"cell": {"a": 4.337, "c": 42.497}, "sites": [["Bi", "6c", 0, 0, 0.2455], ["Mg", "3a", 0, 0, 0], ["Te", "6c", 0, 0, 0.1282], ["Te", "6c", 0, 0, 0.3714]], "relaxed_in": "r²SCAN+rVV10", "starting_structure": "a calculated one from the Alexandria database"}, "ground_state": {"method": "r²SCAN+rVV10", "program": "dft", "energy_above_hull_meV_per_atom": 12, "magnetic_order": "none"}, "notes_on_the_results": {"notes": ["The least direct gap is only 1.16 eV in r²SCAN+rVV10, whose gaps are usually too narrow, and spin–orbit coupling is left out, so the electronic permittivity and the figures that follow from it may be far off.", "Of the 26.6 that the ions add to the mean permittivity, 16.2 comes from the vibration at 57 cm⁻¹ (kinetic energy 60% Te and 37% Bi), 6.35 from that at 100 cm⁻¹ (75% Te and 18% Bi) and 2.43 from that at 172 cm⁻¹ (88% Mg and 11% Te). The polar vibrations' mean frequency, weighted by what each adds and taken over inverse squares, is 68 cm⁻¹.", "The lowest optical vibration's kinetic energy is 60% Bi and 40% Te, and the highest one's 93% Mg.", "Spin–orbit coupling more than halves the gap in r²SCAN+rVV10, so these values, which leave it out, may be far off.", "The structure's symmetry forbids piezoelectricity."]}, "run_times": {"this_property": ["r²SCAN+rVV10 finite-difference Γ-point phonons with their ground state (7 atoms, 98 k-points): 38 s on 16 vCPUs (Intel Xeon).", "r²SCAN DFPT permittivity and Born charges with their ground state (7 atoms, 98 k-points, 392-point k-mesh for the density and further k-points of its own for the field's response): 53 s on 16 vCPUs (Intel Xeon).", "Together these used 24 vCPU-minutes."]}}